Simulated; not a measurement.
{"step": "Al(CH3CH(CH3)O)(C2H5)2* → Al(C2H5)2* + CH3CH(CH3)O*", "face": "γ-TiAl(110)", "about": "Part of a network of reactions for the thermal atomic layer deposition of TiAl on itself. The slab was cut from the crystal at rev-vdW-DF2's lattice (a = 2.808, c = 4.064 Å), and is 8.4 Å thick, with its lowest 57% of atoms held and Al outermost. Its indices are those of the usual four-atom cell, whose a is √2 times that one. In rev-vdW-DF2 it had the lowest surface energy, by only 1 to 3%, of 8 endings of 5 low-index faces that aren't polar, each in its smallest cell, at chemical potentials midway between those of the film's equilibria with its two neighbouring solids. In rev-vdW-DF2's tests of this slab with Cl, CO and an adatom, a finer k-mesh than the energies' moved an energy of adsorption by up to 0.02 eV (1.3%), a wider cell (where the site was the same) by 0.02 eV (1.4%), and more held layers by 0.09 eV (6.0%), where the percentages are of those energies' mean size. The film is taken to be this form of the crystal, though it may grow in another, or be amorphous. The clean slab has no moment in rev-vdW-DF2, but r²SCAN+rVV10 has a magnetic state that is 5 meV an atom lower, which isn't used.", "method": "Plane-wave PAW DFT in our DFT code. rev-vdW-DF2 made the structures and vibrations, from starts that learned potentials proposed, and r²SCAN+rVV10, optB88-vdW and RPBE are single points on those structures. optB88-vdW is close kin to rev-vdW-DF2, so their agreement shows little, and RPBE has no dispersion, so it binds large fragments too weakly. A star marks what is adsorbed. Each fragment is alone in its cell on a clean face, where a film that grows is crowded and rough. Energies are electronic, with no zero-point energy unless they say so. The slab is Al48Ti36, with its lowest 48 atoms held, in a cell of 1.37 nm² by 27.5 Å, with a dipole correction. Its k-mesh is 2×2 shifted for structures and 3×3 for energies, which are extrapolated from a Gaussian smearing of 0.2 eV. Each energy had a search for lower electronic states. rev-vdW-DF2's also tested for a magnet, and the other methods have spin only where it found one. Wavenumbers are with the slab held still, so by the reduced mass the stretch of a bond to one of its atoms is too low, by up to about half where that atom is much the lighter. Reactants and products are each at their lowest found, and apart, from runs that aren't among those timed here. Free molecules and solids were relaxed in rev-vdW-DF2 too, in cells and meshes of their own, and each method has one cutoff for them and the slab. Atoms count as bonded within 1.22 times the sum of their covalent radii plus 0.1 Å, and hollows of different stacking aren't told apart.", "search": "The learned potential PET-MAD began 18 scans and 40 guesses with the bonds half made, and refined the lowest, which it also tried at 24 other places. Another learned potential climbed from 32 copies of the lowest tops. DFT tried 3 of the lowest paths, and a lower one may exist. Moves between sites and conformers are taken to be faster than the step. One calculator jumped between all these structures, which is the likely cause of any warning on its trajectory's energy.", "known_errors": ["Against 15 barriers of small molecules on Ru, Rh, Ir and NiAl, derived from measurements (three are those of functionals that match molecular beams, one of them RPBE), the mean absolute error was 0.41 eV (46% of the mean size) in rev-vdW-DF2, 0.50 (55%) in r²SCAN+rVV10, 0.35 (39%) in optB88-vdW and 0.16 (18%) in RPBE. On average rev-vdW-DF2 put the 7 from the gas 0.56 eV (77%) too low, the 5 splittings on the surface 0.29 eV (31%) too low and the 3 recombinations 0.28 eV (22%) too high. In rev-vdW-DF2, 29 differences between them of over 0.2 eV (0.87 on average) were 58% off, and 86% had the right sign. So rev-vdW-DF2 missed our pass mark (0.2 eV and 25%, with differences under 50% off and 85% right in sign). RPBE met it. Trends between faces are barely tested. No measured case had a halogen, a precursor or a large ligand, or was on Mo or a silicide.", "In all 26 whole reactions that were checked against tabulated enthalpies (of metal halides, carbonyls and RuO₄), all four methods put the way from the gaseous precursor to the film too far uphill, by a mean 1.6 to 1.9 eV a molecule (47% to 57% of the mean size). Their spread doesn't show this error, and how it's shared among the steps is unknown.", "A random 162 steps were searched again on PET-MAD alone, about three times as hard and from another seed. In rev-vdW-DF2 its top was over 0.1 eV lower (about 14% of a typical barrier) in 24, and that much higher in 11. Only 10 of the lower ones were converged saddles that lead to the products, and those were at most 0.5 eV lower.", "As a test of the program alone, VASP made r²SCAN+rVV10 single points on the same structures for 1099 steps of smaller fragments without spin. Its barriers differed from our DFT code's by a mean 0.004 eV (0.6% of their mean size), and by at most 0.03."], "outcome": "The top is a saddle that was converged on DFT's forces, with a negative curvature along its mode. DFT relaxations from its two sides gave the structures before and after it. Those could stop at 0.05 eV/Å, so either may be a shelf and no true minimum.", "top_above_the_reactants_eV": {"rev-vdW-DF2": 0.78, "r²SCAN+rVV10": 0.89, "optB88-vdW": 0.8, "RPBE": 0.78, "range": "0.11 eV, 14% of their mean size (0.11 eV without RPBE)"}, "top_above_the_free_molecule_eV": {"rev-vdW-DF2": -1.26, "r²SCAN+rVV10": -1.4, "optB88-vdW": -1.3, "RPBE": 0.17, "range": "1.57 eV, 152% of their mean size (0.14 eV without RPBE)", "signs": "differ, but only by RPBE's"}, "rates": {"about": "By transition-state theory, at kT/h over the highest in free energy of the top and the two sides, with no tunnelling, diffusion or count of equivalent paths. Where two fragments meet, a constant is per site, and is to be multiplied by both coverages. The adsorbate's atoms vibrate harmonically on a rigid slab, with imaginary modes and those under 50 cm⁻¹ raised to that, which understates the entropy of what is loosely bound.", "°C": [200, 300, 400], "forward": {"rev-vdW-DF2_zero_point_change_to_the_top_eV": -0.03, "rev-vdW-DF2_prefactor_over_the_top_at_300_°C_per_s": "7.6e+12", "log10_rate_constant_per_s": {"rev-vdW-DF2": [4.8, 6.2, 7.3], "r²SCAN+rVV10": [3.7, 5.3, 6.5], "optB88-vdW": [4.6, 6.0, 7.1], "RPBE": [4.8, 6.2, 7.3], "range": [1.1, 0.9, 0.8], "range_without_RPBE": [1.1, 0.9, 0.8]}}, "from_the_gas": {"about": "Of an ideal gas that is trapped at every collision, and then either leaves or takes this step, on 15 sites a nm².", "collisions_per_site_and_s_at_10_Pa": [6700.0, 6100.0, 5600.0], "log10_chance_per_collision": {"rev-vdW-DF2": [0.0, 0.0, 0.0], "r²SCAN+rVV10": [0.0, 0.0, 0.0], "optB88-vdW": [0.0, 0.0, 0.0], "RPBE": [-9.3, -8.8, -8.5], "range": [9.3, 8.8, 8.5], "range_without_RPBE": [0.0, 0.0, 0.0]}}}, "in_rev-vdW-DF2": {"apart": {"Al(CH3CH(CH3)O)(C2H5)2*": "Al to 4 Al and 1 Ti; C to 1 Al; O to 1 Al", "CH3CH(CH3)O*": "O to 2 Al"}, "along_the_path": {"before": {"eV_against_the_top_on_the_structures_mesh": -0.73, "parting_Al1–O26_Å": 1.88, "bonded": "Al to 3 Al and 1 Ti; C to 1 Al; O to 1 Al"}, "top": {"eV_against_the_top_on_the_structures_mesh": 0.0, "parting_Al1–O26_Å": 2.78, "bonded": "Al to 3 Al and 1 Ti; C to 1 Al; O to 1 Al"}, "after": {"eV_against_the_top_on_the_structures_mesh": -0.41, "parting_Al1–O26_Å": 3.67, "bonded": "Al to 3 Al and 1 Ti; C to 1 Al; O to 2 Al"}}, "at_the_top": {"bonds_to_the_slab_Å": {"Al1–Al(s)": [2.57, 2.87, 2.97], "Al1–Ti(s)": [2.73], "C2–Al(s)": [2.25], "O26–Al(s)": [1.83]}, "own_bonds_Å": {"Al1–C2": 2.19, "C2–C5": 1.53, "Al1–C9": 2.0, "C9–C12": 1.53, "C16–C20": 1.52, "C20–C22": 1.52, "C20–O26": 1.45}, "bader_charge_e": -1.31, "bader_charges_e": {"Al1": 1.15, "C2": -0.83, "C5": 0.03, "C9": -0.64, "C12": 0.04, "C16": 0.01, "C20": 0.49, "C22": 0.01, "O26": -1.38}, "work_function_eV": {"clean": 4.29, "with_it": 3.85}, "d_band_centre_of_the_bonded_atoms_when_clean_eV": 1.13, "largest_move_of_a_slab_atom_Å": 0.2, "wavenumbers_cm-1": "150i 16 52 64 67 85 86 111 126 130 142 151 180 190 213 239 247 258 277 288 338 373 382 454 496 518 549 587 814 873 900 901 910 925 933 938 973 992 1092 1123 1149 1161 1167 1203 1217 1305 1320 1344 1356 1359 1361 1376 1396 1423 1424 1427 1437 1440 1444 1448 1456 2842 2886 2891 2902 2920 2921 2924 2928 2936 2961 2971 2988 2989 2993 3001 3004 3012", "structure_Å": "Al1 0.00 0.00 1.44; C2 -1.70 -1.04 2.37; H3 -1.83 -0.15 3.02; H4 -2.75 -1.26 2.10; C5 -1.15 -2.22 3.17; H6 -1.82 -2.51 3.99; H7 -0.16 -2.01 3.60; H8 -1.01 -3.11 2.52; C9 0.76 1.02 2.99; H10 0.76 2.06 2.61; H11 1.83 0.76 3.06; C12 0.11 0.99 4.38; H13 -0.92 1.36 4.35; H14 0.66 1.63 5.09; H15 0.09 -0.02 4.81; C16 3.97 -1.38 3.11; H17 4.33 -1.39 4.15; H18 4.68 -1.94 2.48; H19 3.96 -0.33 2.76; C20 2.58 -2.00 3.03; H21 1.91 -1.44 3.71; C22 2.59 -3.46 3.46; H23 1.58 -3.90 3.36; H24 2.91 -3.56 4.50; H25 3.28 -4.04 2.83; O26 2.01 -1.90 1.71; Ti(s) 0.21 0.37 -1.26; Al(s) 2.36 -1.00 0.16; Al(s) -1.94 -1.06 0.13; Al(s) -1.87 1.78 -0.02"}}, "notes": ["Al(C2H5)2* has no energy, as it relaxed to Al(C2H5)* + C2H5*.", "No barrier was sought between the gas and its adsorbed state."], "run_times": ["a search for a fragment's poses with the learned potential PET-MAD (110 atoms): 1,068 s on 16 vCPUs (AMD EPYC).", "a search for a step's saddles with the learned potential PET-MAD (110 atoms): 846 s on 16 vCPUs (AMD EPYC).", "rev-vdW-DF2 search for a saddle and its ends in our DFT code, with the learned potential PET-MAD choosing the steps (110 atoms): 1,201 s on 16 vCPUs (AMD EPYC).", "rev-vdW-DF2 relaxation of a slab in our DFT code (84 atoms): 24 s on 16 vCPUs (AMD EPYC).", "rev-vdW-DF2 single point on a slab in our DFT code, with a search for lower electronic states, 3 runs (84 to 110 atoms): 22 to 372 s each on 16 vCPUs (AMD EPYC).", "r²SCAN+rVV10 single point on a slab in our DFT code, with a search for lower electronic states, 2 runs (84 to 110 atoms): 122 to 188 s each on 16 vCPUs (AMD EPYC).", "optB88-vdW single point on a slab in our DFT code, with a search for lower electronic states, 2 runs (84 to 110 atoms): 37 to 53 s each on 16 vCPUs (AMD EPYC).", "RPBE single point on a slab in our DFT code, with a search for lower electronic states, 2 runs (84 to 110 atoms): 27 to 72 s each on 16 vCPUs (AMD EPYC, Intel Xeon).", "searches for saddles and their ends with a learned potential, and not DFT (110 atoms): 47 s on one shared H100.", "rev-vdW-DF2 force constants of an adsorbate by finite differences in our DFT code, 5 runs (110 atoms): 488 to 705 s each on 16 vCPUs (AMD EPYC, Intel Xeon)."]}